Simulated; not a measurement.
{"formula": "AuZnSn2", "space_group": "R3m", "property": "electric field gradients and quadrupole couplings", "method": {"name": "r²SCAN", "program": "dft", "known_error": "These runs use's own PAW data, which differ from the ground state's."}, "notes": ["The gradients are for atoms at rest. Vzz is the tensor's principal value of largest size. A coupling is the size of eQVzz/h, for the isotope's tabulated quadrupole moment Q (Stone, IAEA, INDC(NDS)-0833, 2021). A site's number counts its element's sites in the structure's order.", "Spin–orbit coupling is left out, which can move the gradients at and beside Au and Sn. In our tests it moved some heavy elements' by next to nothing, and Bi's in Bi₂Se₃ by over half.", "The remaining notes are on the crystal's structure and ground state.", "r²SCAN puts grey tin, the reference for Sn, about 0.1 eV per atom too far below white tin, the metal (against the real difference in Mehl et al., arXiv:2010.07168). So a metal's formation energy can be about 0.1 eV too high for each Sn atom, as our fit to measured intermetallics also finds, with a wide scatter. That changes its energy above the hull only where elemental Sn is a competing phase."], "caution": "Some of these results are doubtful; see the notes after them.", "structure": {"cell": {"a": 4.23, "c": 17.775}, "sites": [["Au", "3a", 0, 0, 0], ["Zn", "3a", 0, 0, 0.2849], ["Sn", "3a", 0, 0, 0.5408], ["Sn", "3a", 0, 0, 0.7474]], "relaxed_in": "r²SCAN", "starting_structure": "a calculated one from the Alexandria database"}, "values": {"sites": {"Au": {"Vzz_1e21_V_per_m2": 9.39, "asymmetry": 0.01, "Vzz_axis": "along c", "isotope": "197Au", "quadrupole_coupling_size_MHz": 124, "highest_NQR_line_MHz": 62.1}, "Zn": {"Vzz_1e21_V_per_m2": 5.3, "asymmetry": 0.01, "isotope": "67Zn", "quadrupole_coupling_size_MHz": 15.6, "highest_NQR_line_MHz": 4.69}, "Sn1": {"Vzz_1e21_V_per_m2": 4.73, "asymmetry": 0.04}, "Sn2": {"Vzz_1e21_V_per_m2": 1.09, "asymmetry": 0.12}}}, "ground_state": {"method": "r²SCAN", "program": "dft", "energy_above_hull_meV_per_atom": 144, "magnetic_order": "none"}, "notes_on_the_results": {"notes": ["By Löwdin's projections in the DFT code, Au's d orbitals hold 9.67 electrons, and dxy + dx²−y² − (dxz + dyz)/2 − dz² is −0.03, with z along the axis of Vzz. These counts move charge from anions to cations, so they compare only between sites with like neighbours, and to about 0.03 electron. A positive imbalance makes Vzz more positive, but uneven p orbitals, which aren't counted, often outweigh it.", "The gradient at Au is less sure than the known error says. Those of linear gold(I) were 11 to 38% too small, and those of square-planar gold(III) up to 1.9 mm/s off, most of all where the measured one is near zero.", "At Zn, Sn1 and Sn2, a coarser mesh of k-points may change the gradient by up to a quarter, or by 0.04 × 10²¹ V/m² where it is small.", "The remaining notes are on the crystal's structure and ground state.", "The crystal's relaxation began in space group Cm with 4 atoms in the primitive cell, and ended within 0.03 Å of the higher symmetry of space group R3m."]}, "run_times": {"this_property": ["r²SCAN single point with electric field gradients (4 atoms, 11,664 k-points): 92 s on 16 vCPUs (Intel Xeon).", "r²SCAN single point with electric field gradients on a coarser k-mesh as a check (4 atoms, 4,332 k-points): 4.2 min on 4 vCPUs (Intel Xeon).", "r²SCAN single point (4 atoms, 2,304 k-points): 42 s on 16 vCPUs (Intel Xeon).", "Together these used 53 vCPU-minutes."]}}